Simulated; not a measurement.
{"formula": "Ca3Rh4Ga2", "space_group": "C2/m", "property": "electric field gradients and quadrupole couplings", "method": {"name": "r²SCAN", "program": "dft", "known_error": "In our tests on 74 crystals, 83 quadrupole couplings of various elements lay typically 10% from the measured ones, and within 25% four times in five, though small ones can be far off."}, "notes": ["The gradients are for atoms at rest. Vzz is the tensor's principal value of largest size. A coupling is the size of eQVzz/h, for the isotope's tabulated quadrupole moment Q (Stone, IAEA, INDC(NDS)-0833, 2021). A site's number counts its element's sites in the structure's order."], "values": {"sites": {"Ca1": {"Vzz_1e21_V_per_m2": -3.89, "asymmetry": 0.0, "isotope": "43Ca", "quadrupole_coupling_size_MHz": 3.84, "highest_NQR_line_MHz": 0.822}, "Ca2": {"Vzz_1e21_V_per_m2": -3.52, "asymmetry": 0.38, "isotope": "43Ca", "quadrupole_coupling_size_MHz": 3.48, "highest_NQR_line_MHz": 0.734}, "Rh1": {"Vzz_1e21_V_per_m2": -8.41, "asymmetry": 0.07}, "Rh2": {"Vzz_1e21_V_per_m2": 7.51, "asymmetry": 0.2}, "Ga": {"Vzz_1e21_V_per_m2": 13.1, "asymmetry": 0.41, "Vzz_axis": "at 88° to its shortest bond (to Rh)", "isotope": "69Ga", "quadrupole_coupling_size_MHz": 54.3, "highest_NQR_line_MHz": 27.9}}}, "structure": {"cell": {"a": 10.465, "b": 4.106, "c": 8.576, "beta": 98.79}, "sites": [["Ca", "2a", 0, 0, 0], ["Ca", "4i", 0.3713, 0, 0.6236], ["Rh", "4i", 0.0819, 0, 0.6298], ["Rh", "4i", 0.2609, 0, 0.9131], ["Ga", "4i", 0.3294, 0, 0.2253]], "relaxed_in": "r²SCAN", "starting_structure": "a calculated one from the Alexandria database"}, "ground_state": {"method": "r²SCAN", "program": "dft", "energy_above_hull_meV_per_atom": 79, "magnetic_order": "none"}, "notes_on_the_results": {"notes": ["By Löwdin's projections, Ga's p orbital along the axis of Vzz holds 0.69 electrons, and the two across it 0.80 each on average. These counts move charge from anions to cations, so they compare only between sites with like neighbours, and to about 0.03 electron. In our tests an imbalance of under 0.2 electron followed the gradient poorly.", "At Ca1, Ca2, Rh1 and Rh2, a coarser mesh of k-points may change the gradient by up to a quarter, or by 0.04 × 10²¹ V/m² where it is small."]}, "run_times": {"this_property": ["r²SCAN single point with electric field gradients, 2 runs (9 atoms): 18 s (1,176 k-points) and 36 s (2,430 k-points) on 16 vCPUs (AMD EPYC).", "r²SCAN single point (9 atoms, 480 k-points): 16 s on 16 vCPUs (AMD EPYC).", "Together these used 19 vCPU-minutes."]}}